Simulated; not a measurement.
{"formula": "Gd2MoO6", "space_group": "I4_1/acd", "property": "band gap and magnetic moments under pressure", "method": {"name": "r²SCAN, from cells of slightly less and more volume with the shape and atoms relaxed, at 0 K", "program": "dft", "known_error": "In our tests of r²SCAN on nine mostly stiff crystals without moments, the gap's dE/d ln V was on average 1.0 eV from the measured one and its dE/dP 7 meV per GPa, though a soft crystal's error per GPa can be many times that, and those tests say nothing of a magnet's slopes."}, "notes": ["The remaining notes are on the crystal's structure and ground state.", "The gap in r²SCAN is typically 20 to 30% too narrow, by our tests.", "r²SCAN can choose the wrong magnetic order, or give one to a crystal that really has none."], "structure": {"origin_choice": 2, "cell": {"a": 5.548, "c": 31.24}, "sites": [["Gd", "16d", 0, 0.25, 0.0373], ["Mo", "8a", 0, 0.25, 0.375], ["O", "16e", 0.2427, 0, 0.25], ["O", "32g", 0.1722, 0.0741, 0.8382]], "relaxed_in": "r²SCAN", "starting_structure": "a guess, made by putting other elements into another crystal's structure, and relaxing or resizing it with learned potentials"}, "values": {"gap_slope_with_pressure_meV_per_GPa": -49.4, "gap_slope_with_log_volume_eV": 5.87, "least_direct_gap_slope_with_log_volume_eV": 5.89, "log_moment_slope_with_log_volume": 0.02, "hydrostatic_bulk_modulus_GPa": 119}, "ground_state": {"method": "r²SCAN", "program": "dft", "energy_above_hull_meV_per_atom": 9, "band_gap_eV": 2.77, "magnetic_order": "antiferromagnetic"}, "notes_on_the_results": {"notes": ["With 2% less and more volume (steps of 0.02 in ln V), and the shape and atoms relaxed, in the same magnetic order, the pressure changes by +2.49 and −2.26 GPa, which is a bulk modulus of 119 GPa. Each 1% of volume changes a by 0.38% and c by 0.24%.", "The r²SCAN gap changes by −116 meV when squeezed and by +118 meV when stretched, so dE/d ln V is 5.87 eV and dE/dP is −49.4 meV per GPa.", "The least direct gap changes by −121 meV when squeezed and by +114 meV when stretched, so its dE/d ln V is 5.89 eV and its dE/dP is −49.5 meV per GPa.", "The integral of the spin density's size, which is 1.57 μB per atom, changes by −0.04% when squeezed and by +0.03% when stretched, so d ln m/d ln V is 0.02.", "The remaining notes are on the crystal's structure and ground state.", "The crystal lies 9 meV per atom above another structure of this formula, one from the Materials Project in space group C2/c."]}, "run_times": {"this_property": ["r²SCAN relaxation in a fixed cell, 5 runs (36 atoms, 100 k-points, spin-polarised): from 57 s (1 step) to 2.8 min (5 steps) on 16 vCPUs (AMD EPYC), summing to 8.0 min.", "r²SCAN single point with band energies, 3 runs (36 atoms, 100 k-points, bands at 30 k-points, spin-polarised): 53 to 74 s each on 16 vCPUs (AMD EPYC), summing to 3.1 min.", "Together these used 3.0 vCPU-hours."]}}